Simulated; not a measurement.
{"formula": "AlN", "space_group": "P6_3mc", "property": "point defect", "of": {"defect": "interstitial O"}, "method": {"name": "HSE06 supercell at one k-point, with the atoms relaxed from where r²SCAN left them after a search in PBEsol, and corrected for its size, with r²SCAN's changes of energy in a larger supercell of 156 atoms", "program": "VASP 6.6.1, with our DFT code for the band gap and the permittivities, and pydefect 0.10.1 for the correction", "known_error": "This sort of defect wasn't checked systematically, but donors' levels deeper than 0.1 eV were 0.3 eV from measured ones on average, and anion vacancies' 0.5 eV; those tests had no larger supercell and no relaxation in the hybrid. This method failed a later check on impurities of many sorts, though it would have passed without the cases in Ge. It missed 11 of 52 measured levels, and we allowed at most a fifth. With each missed one put at a band edge, it was off by 17% of the gap on average, and a guess of mid-gap by 24%. That leaves out 54 more, which it hadn't settled or hadn't been run for. Of the 33 in hosts other than Ge it missed 2, and was off by 9%, against that guess's 24%."}, "notes": ["Charges from +2 to −2 were calculated, in a supercell of 64 atoms whose images lie 9.6 Å apart. There, at one mean-value k-point, away from Γ, VASP relaxed 18 defect structures with PBEsol, and then, with r²SCAN, the best at each charge that the defect held. A relaxation stops, often at its first step in the second functional, once it is predicted to gain under 4 meV more in the first or 8 meV in the second, and that gain is counted. One that runs out of steps may have up to 50 meV left. The size correction (after Kumagai and Oba) uses a static permittivity of 7.7 to 9.1 by axis.", "Each charge's spin was chosen at a k-point that splits degenerate levels, and in PBEsol unless another came close there, so a higher one may be the true one. Only its likeliest places were calculated, so a lower one may have been missed. Only the nearest neighbours are listed, so longer bonds may be left out.", "The remaining notes are on the crystal's structure and ground state.", "The gap in r²SCAN is typically 20 to 30% too narrow, by our tests."], "caution": "Some of these results are doubtful; see the notes after them.", "values": {"host_band_gap_eV": 5.6, "stable_charges": [1, 0, -2], "transition_levels": [{"charges": "+1/0", "above_valence_band_eV": 1.1, "below_conduction_band_eV": 4.49}, {"charges": "0/-2", "above_valence_band_eV": 3.33, "below_conduction_band_eV": 2.27}], "capture_of_a_carrier": {"charge_before": 1, "captures": "electron", "zero_phonon_line_eV": 4.49, "relaxation_energy_eV": 1.33, "mean_phonon_energy_meV": 80, "huang_rhys_factor": 16.7, "classical_barrier_to_nonradiative_capture_eV": 1.89, "emission_peak_if_radiative_eV": 3.17, "emission_width_at_300_K_eV": 0.8}}, "structure": {"cell": {"a": 3.107, "c": 4.979}, "sites": [["Al", "2b", "1/3", "2/3", 0], ["N", "2b", "1/3", "2/3", 0.3816]], "relaxed_in": "r²SCAN", "starting_structure": "a measured one from the Crystallography Open Database"}, "ground_state": {"method": "r²SCAN", "program": "our DFT code", "energy_above_hull_meV_per_atom": 0, "magnetic_order": "none"}, "notes_on_the_results": {"notes": ["VASP then relaxed the perfect cell and five of the defect's structures in HSE06, on the same lattice. The perfect cell's atoms hardly moved. The valence-band top is the perfect cell's highest level, moved by r²SCAN's step from its k-point to the true top, and the gap of 5.6 eV is HSE06's by our DFT code.", "With r²SCAN, VASP also relaxed the states that are stable or nearly so in a larger supercell, of 156 atoms whose images lie 12.3 Å apart, and corrected them likewise. That changed their energies by −0.17 eV at +2, −0.07 eV at +1, +0.01 eV at 0, +0.10 eV at −1 and −0.05 eV at −2. HSE06 wasn't run in that cell, and its energies at those charges are given the same changes.", "As the Fermi level rises through the gap, the defect's charge goes from +1 to 0, then −2. (+1/0) lies 1.10 eV above the valence-band top and 4.49 eV below the conduction-band bottom. (0/−2) lies 3.33 eV above the valence-band top and 2.27 eV below the conduction-band bottom. It takes more than one electron at once (negative U), and there the charge −1 lies 0.63 eV higher.", "Counting from the valence-band top, the study from r²SCAN's energies, in the same gap, has (+1/0) at 1.21 eV; (0/−2) at 3.37 eV.", "At a charge of −2, it has 3 Al at 1.81 Å. At a charge of 0, it has 1 N at 1.46 Å and 1 Al at 1.74 Å. At a charge of +1, with one unpaired electron and 68% of the atoms' spin on one N, it has 1 N at 1.37 Å.", "The defect's own relaxation in HSE06 gained 0.12 eV at +2, 0.02 eV at +1, 0.01 eV at 0, 0.01 eV at −1 and 0.01 eV at −2.", "At a charge of +1 the defect can capture an electron from the conduction-band bottom, which frees 4.49 eV. The atoms then move, by 2.7 amu^½ Å in mass-weighted distance, and give 1.33 eV to phonons, so the emission peaks at 3.17 eV. Of that relaxation, 0.26 eV is the correction for the cell's size, mostly for the ions' polarisation beyond it. The motion and its forces are only those within the cell. By the forces that set off that motion, the phonons' mean energy is 80 meV, and so the Huang–Rhys factor is 17. That makes the band 0.77 eV wide at half its height in the cold, and 0.80 eV at 300 K. The two states' parabolas cross 1.9 eV up, which is the classical barrier to capture without light. Any error in HSE06's gap passes into these energies. Stiff modes rule the phonons' mean energy, so the Huang–Rhys factor is a lower bound. In our one test, HSE06 put the emission of C in GaN 0.6 eV too low.", "HSE06 often makes so wide a gap too narrow, by a few tenths of an eV or, in the widest, by over 2 eV, so levels may lie further from one edge or both than is given, and one just inside the true gap may be missed.", "The functionals r²SCAN and HSE06 agree that this defect can turn positive (a donor level) or negative (an acceptor level), and that it is stable at a charge of +1, 0 and −2. A level counts here however deep it is, and needn't dope the crystal. Of the levels that can be compared, (+1/0) differs most: r²SCAN and HSE06 put it 22% and 20% of the way up their gaps, and differ by 2% of the gap. These results aren't independent: the hybrid starts from r²SCAN's structures and spins and tries no other charge, and r²SCAN takes HSE06's band edges. The defect wasn't calculated in DD-RSH-CAM.", "Across a series of dopants between the atoms in this crystal, r²SCAN, HSE06 and DD-RSH-CAM mostly agree on the trend of the levels that all three give as values. Among 12 dopants, 110 pairs of those levels have the same charges and lie at least 5% of the gap apart in some functional, and all three put 99 of these pairs in the same order. That leaves out any level that one of them doesn't settle, on which they may agree less. On whether a dopant can turn positive, negative, both or neither anywhere in the gap, they agree for 7 of the 10 whose stable charges all three give.", "The remaining notes are on the crystal's structure and ground state.", "Only estimates put some other structures of this formula higher, so one may still be lower. They rest partly on a stored DFT result in our DFT code's r²SCAN, and partly on structures that a learned potential relaxed, and DFT didn't."]}, "run_times": {"this_property": ["Our DFT code, r²SCAN single point (4 atoms, 320 k-points): 4 s on 4 vCPUs (AMD EPYC).", "Our DFT code, HSE06 single point (4 atoms, 144 k-points): 3 s on 16 vCPUs (AMD EPYC).", "Our DFT code, r²SCAN single point with band energies (4 atoms, 600 k-points, bands at 4 k-points): 4 s on 4 vCPUs (AMD EPYC).", "Our DFT code, r²SCAN DFPT Γ-point phonons, permittivity and Born charges with their ground state (4 atoms, 320 k-points, further k-points of its own for the field's response): 8 s on 4 vCPUs (Intel Xeon).", "pydefect, finite-size charge corrections, 26 runs: 2 to 3 s each on 4 vCPUs, summing to 57 s.", "Its runs, timed or not, include those on the perfect crystal, and the semilocal search for the defect's structures."]}}